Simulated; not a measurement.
{"formula": "KFe3(SeO4)2(OH)6", "space_group": "R-3m", "property": "lattice thermal conductivity", "of": {"temperature_K": 600}, "method": {"name": "the phonons' Boltzmann equation with three-phonon, four-phonon and isotope scattering but none by spins, and wave-like tunnelling between branches, on forces from r²SCAN+U", "program": "The DFT code, phono3py 4.13 and FourPhonon 1.3, with our own scripts for the force constants", "known_error": "In our tests near 300 K, some in PBEsol, crystals that were too anharmonic for this method or had imaginary modes came out at 0.3 to 4 times the measured value."}, "notes": ["An element's sites are numbered in the order in which the structure lists them.", "Wavevectors q are in the reciprocal axes of the conventional cell.", "The remaining notes are on the crystal's structure and ground state.", "In our tests on oxides, the gap in r²SCAN with a U missed measured ones by 0.5 eV on average, and was about as often too wide as too narrow.", "r²SCAN+U can choose the wrong magnetic order, or give one to a crystal that really has none."], "caution": "Some of these results are doubtful; see the notes after them.", "values": {"conductivity_W_per_m_K": null}, "structure": {"cell": {"a": 7.427, "c": 17.516}, "sites": [["K", "3a", 0, 0, 0], ["Fe", "9d", 0.5, 0, 0.5], ["H", "18h", 0.1383, 0.8617, 0.55], ["Se", "6c", 0, 0, 0.312], ["O", "6c", 0, 0, 0.4052], ["O", "18h", 0.121, 0.879, 0.7199], ["O", "18h", 0.1258, 0.8742, 0.1393]], "relaxed_in": "r²SCAN+U (U = 2.5 eV on Fe)", "starting_structure": "a measured one from the Crystallography Open Database"}, "ground_state": {"method": "r²SCAN+U", "program": "dft", "energy_above_hull_meV_per_atom": 0, "magnetic_order": "ferrimagnetic", "kind_of_order_is_decided_in_this_method": false}, "notes_on_the_results": {"notes": ["The conductivity isn't settled, since the calculation gives its phonons a mean width of 16.8% of their frequencies, counting none as over 100%, which is too wide for the method, whose limit is 8%. That width may be the method's error, since the crystal has stiff bonds, with phonons up to 3587 cm⁻¹, and where such bonds swing, as in a molecular ion, this method can overstate four-phonon scattering. Without four-phonon scattering, whose calculated rates are unsure once they are so high, the mean width would be 3.9%. The fitted force constants give no imaginary phonon.", "The solution itself came to 1.56 W/(m K), as a mean over directions. That and the figures below may be far off, and count as no values. In our tests, crystals that were too anharmonic mostly came out at 0.4 to 0.9 times their measured conductivities, but CuI at 4 times. The force constants were fitted to the forces in 54 randomly displaced supercells, with Born charges found by perturbation theory with PBEsol+U, on the crystal as relaxed in that, with a U of 3.5 eV on Fe.", "By direction, the solution came to 1.81 W/(m K) in the plane of a and b, and 1.06 along c.", "The forces are those of the ferrimagnetic state that was calculated, at 0 K. Its spins then have less symmetry than the crystal, so the fit averages the force constants over their domains, and misses the harmonic forces by 0.7%. Heat that the spins carry is left out, and so is their scattering of phonons. That scattering would lower the lattice's part, above all where the spins are disordered. In our test at 300 K, MnF₂, MnO and MnTe, and NiO and Fe₂O₃ with a U, came out at 0.7 to 1.4 times their measured conductivities, but Cr₂O₃ at 3.4 times.", "The heat capacity is 3.17 MJ/(m³ K). In displacements as large as classical thermal motion's, the cubic forces are 26% of the harmonic ones. The strongest bonds set that figure, which says little of a loosely held atom. Over all the modes, most of which carry little heat, the phonons' widths are on average 16.8% of their frequencies, and would be 3.9% without four-phonon scattering. Four-phonon collisions make 31% of the scattering of those that carry the heat.", "Half of the heat is carried by phonons below 60 cm⁻¹, and nine tenths below 185, in a spectrum that reaches 3587 and whose widest gap runs from 1052 to 3536. Half is carried by free paths of over 11 nm, in modes that hold 0.42% of the heat capacity. Half is carried by phonons that are faster than 2.7 km/s, and half by those that live longer than 2.9 ps. These medians follow whichever modes still carry the heat, so more scattering can raise them.", "By frequency, in steps of 50 cm⁻¹ from zero, the shares of the heat are 40, 41, 7, 2, 2, 2 and 1%, with 5% above 350. By branch, counted from the lowest at each wavevector, the first 6 carry 26, 28, 23, 3, 1 and 1%, and the other 72 together 17%.", "These are the 8 modes with the largest shares of the heat on this mesh of 225 wavevectors, each with its number of equivalent wavevectors, its frequency, speed and lifetime, and their joint share: branch 3 at q = (1/5, 0, 0), ×6, 61 cm⁻¹, 4.9 km/s, 3.4 ps, 8.3%; branch 2 at q = (1/5, 0, 0), ×6, 36 cm⁻¹, 3.0 km/s, 9.1 ps, 8.3%; branch 1 at q = (1/5, 0, 0), ×6, 32 cm⁻¹, 3.0 km/s, 5.8 ps, 5.4%; branch 3 at q = (1/5, 0, 1/3), ×6, 65 cm⁻¹, 4.5 km/s, 2.9 ps, 4.9%; branch 2 at q = (1/5, 0, 1/3), ×6, 41 cm⁻¹, 2.9 km/s, 6.5 ps, 4.5%; branch 3 at q = (0, 1/5, 1/3), ×6, 66 cm⁻¹, 4.5 km/s, 2.5 ps, 4.2%; branch 1 at q = (1/5, 0, 1/3), ×6, 35 cm⁻¹, 2.7 km/s, 6.7 ps, 4.0%; branch 2 at q = (0, 1/5, 1/3), ×6, 40 cm⁻¹, 2.7 km/s, 5.6 ps, 3.4%. The modes nearest Γ also stand for the longer waves that the mesh misses, so their shares, and those of the lowest frequencies, depend on the mesh. The four-phonon rates are sampled at random, so the lifetime and share of a mode that is scattered mostly that way can be far off.", "It would be 30% higher without four-phonon scattering, the same with one isotope of each element, and the same by relaxation times, which treat every collision as resisting the flow. Tunnelling between modes gives 50% of it, or 0.77 W/(m K), which is left out of the shares of the heat above. Our own correction for the longest sound waves, which phono3py's mesh samples poorly, gives 10% of the conductivity. In grains of 100 nm, whose walls scatter every phonon, it is 1.46 W/(m K), or 94% as much. That includes 0.77 W/(m K) of tunnelling, which was calculated again with the walls' scattering added to the modes' widths. Of the heat in those grains, tunnelling aside, half is carried below 61 cm⁻¹ and nine tenths below 216, and the lowest three branches carry 74%. With tunnelling, the conductivity within such a grain is 1.69 W/(m K) along a, 1.69 along b and 0.98 along c. Tunnelling isn't calculated again for the mean values without four-phonon scattering and with one isotope of each element, but is held at 0.77 W/(m K).", "By the fitted force constants, the lowest optical mode at Γ is 103 cm⁻¹, with 58% of its kinetic energy on K, 23% on Fe and 13% on O; and the lowest mode of the waves that double the cell, at q = (1/2, 0, 1/2), is 62 cm⁻¹, moving the atoms mostly perpendicular to c, with 41% of its kinetic energy on O (24% on O2 and 15% on O3), 31% on Fe, 15% on Se and 12% on K. A mode can be low because its atoms are heavy, so these shares needn't show which atom is held most loosely.", "At 600 K its phonons are strongly damped. Heat then also shifts their frequencies, which is left out, and can change the value by a third or more. The widths and the four-phonon share may be too high, and the conductivity too low, since the crystal has stiff bonds, with phonons up to 3587 cm⁻¹, and where such bonds swing, as in a molecular ion, this method can overstate four-phonon scattering. Hydrogen's zero-point motion is large, and its effect on the force constants is left out. In our test, r²SCAN gave LiH 1.5 times its measured conductivity, and NaH 3 times a pressed pellet's.", "A separate calculation of its harmonic spectrum, by frozen waves, found no imaginary mode at its own wavevectors.", "The remaining notes are on the crystal's structure and ground state.", "The magnetic order is undecided, since the lowest states are too close to rank with confidence.", "The gap depends on the order: in r²SCAN+U and on the same k-points, another state, with opposed spins and no net moment, has a gap that is 0.34 eV wider.", "A non-collinear magnetic order, of which none was calculated, is likely to be lower.", "In its magnetic order, a distortion shifts atoms by up to 0.01 Å, which is averaged out in the structure that is given."]}, "run_times": {"this_property": ["Drawing of randomly displaced supercells: 2 s on 4 vCPUs (AMD EPYC).", "r²SCAN+U single point, 58 runs (spin-polarised): from 11 s (78 atoms, 4 k-points) to 43 s (130 atoms, 4 k-points) on 16 vCPUs, summing to 21 min.", "PBEsol+U single point (26 atoms, 36 k-points, spin-polarised): 18 s on 4 vCPUs (AMD EPYC).", "PBEsol+U single point (26 atoms, 5×5×5 k-mesh, spin-polarised): 14 s on 16 vCPUs (AMD EPYC).", "PBEsol+U relaxation (26 atoms, 36 k-points, spin-polarised, 7 steps): 15 s on 16 vCPUs (AMD EPYC).", "PBEsol+U single point with band energies, 2 runs (26 atoms, 5×5×5 k-mesh, spin-polarised): 19 s (bands at 36 k-points) and 26 s (bands at 80 k-points) on 16 vCPUs (AMD EPYC).", "PBEsol+U DFPT permittivity and Born charges with their ground state (26 atoms, 60 k-points, further k-points of its own for the field's response, spin-polarised): 67 s on 16 vCPUs (AMD EPYC).", "phono3py and FourPhonon, phonon Boltzmann transport with three-phonon scattering and randomly sampled four-phonon processes, after a fit of force constants to given forces (26 atoms, 225 three-phonon q-points): 3.7 min on 16 vCPUs (AMD EPYC).", "Together these used 7.2 vCPU-hours."]}}